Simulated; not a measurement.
{"formula": "SrLaCrSnO6", "space_group": "Pc", "property": "Bader charges", "method": {"name": "r²SCAN+U (U = 1 eV on Cr), with Bader's analysis of the density", "program": "our DFT code", "known_error": "In our tests on over 100 crystals, our DFT code's and VASP's mean charges of an element differed by 0.01 e in the median, and by about 0.3 e at most, in perchlorates, where our DFT code's match a calculation with all the electrons."}, "notes": ["A Bader charge is not an oxidation state: in a salt it's usually smaller, and in an alloy it also counts how the atoms share the space.", "Our own script averages the atoms' charges, and gives any maximum of the density on a bond between two like atoms of a non-metal or metalloid to those atoms.", "The values leave out spin–orbit coupling.", "The remaining notes are on the crystal's structure and ground state.", "In our tests on oxides, the gap in r²SCAN with a U missed measured ones by 0.5 eV on average, and was about as often too wide as too narrow.", "r²SCAN+U can choose the wrong magnetic order, or give one to a crystal that really has none."], "values": {"mean_charges_e": {"Sr": 1.62, "La": 2.16, "Cr": 1.89, "Sn": 2.55, "O": -1.37}, "mean_basin_volumes_Å3": {"Sr": 15.5, "La": 17.7, "Cr": 7.6, "Sn": 9.4, "O": 12.6}}, "structure": {"cell": {"a": 5.622, "b": 5.633, "c": 9.716, "beta": 125.2}, "sites": [["Sr", "2a", 0, 0.2256, 0], ["La", "2a", 0.4856, 0.2831, 0.4989], ["Cr", "2a", 0.2449, 0.2493, 0.7498], ["Sn", "2a", 0.7446, 0.247, 0.2495], ["O", "2a", 0.0094, 0.4717, 0.7866], ["O", "2a", 0.0749, 0.0323, 0.2899], ["O", "2a", 0.4284, 0.4767, 0.2126], ["O", "2a", 0.4876, 0.0399, 0.7095], ["O", "2a", 0.5558, 0.2685, 0.9959], ["O", "2a", 0.9186, 0.2393, 0.5029]], "relaxed_in": "r²SCAN+U (U = 1 eV on Cr)", "starting_structure": "a guess, made by putting other elements into a known structure and scaling its cell"}, "ground_state": {"method": "r²SCAN+U", "program": "our DFT code", "energy_above_hull_meV_per_atom": 30, "magnetic_order": "ferromagnetic"}, "notes_on_the_results": {"notes": ["The remaining notes are on the crystal's structure and ground state.", "The gap depends on the magnetic order: on the k-points of the final runs in r²SCAN+U, an order with opposed spins at +0.7 meV per Cr has a gap about 0.3 eV wider than the given order's."]}, "run_times": {"this_property": ["Our DFT code, r²SCAN+U single point with Bader charges (20 atoms, 160 k-points, spin-polarised): 64 s on 16 vCPUs (AMD EPYC)."]}}